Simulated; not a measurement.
{"material": "amorphous SiO₂/largely crystalline HfO₂ with an oxide layer of 50% Sr and 50% Ti", "family": "dipole layers between amorphous silica and largely crystalline hafnia", "design": {"dopant": "Sr", "codopant": "Ti", "share": 50}, "added_cations_1e14_per_cm2": {"Sr": 3.63, "Ti": 3.63}, "method": "Learned potentials made this structure. NEP89 quenched the two films, and PET-MAD relaxed them, and then, with every mass set to 25 u, melted the middle of the stack at 5000 K, held it at 3200 K for 4.5 ps, cooled it to 1400 K in 9 ps and then to 100 K, and relaxed it. r²SCAN at 500 eV (PAW, Γ point, dipole correction) then relaxed it for up to 12 steps, towards 0.12 eV/Å. Atoms tagged 0 stayed where the potentials put them, and those tagged 2 moved as one body. The undoped stacks' and crystalline oxides' values were calculated beforehand in the DFT code, with the same PAW files. A threshold shift is the vacuum step of a blank, which is the same stack with a layer of HfO₂, less this stack's.", "check_against_measurements": "This method missed its check: for six elements, differences between mean shifts were 0.32 V off, where 0.25 was allowed and predicting no change gives 0.44. That supports a large change's direction, and not its size. The other quantities are unchecked. Measured with Sr alone, in other stacks: the most negative of five caps of unknown dose (Kirsch et al., Applied Physics Letters, 2008), whose shifts were 0.25 to 0.6 V in size (Sivasubramani et al., VLSI Symposium 2007). Measured with Ti alone, in other stacks: about +0.25 V for 1 nm of its oxide (Maeng et al., Applied Physics Letters 96, 082905, 2010).", "limits": "There is no silicon channel, gate metal or fixed charge, and the layer was put at the interface by hand. The potentials have no explicit long-range electrostatics. PET-MAD's energies favour large dipoles more than r²SCAN's do, so it probably exaggerates differences between layers. The slab's free faces can set its gap. The melt's height is fixed by an assumed volume for each oxide, which the added thickness mostly repeats.", "note": "This is one small glass. Its step scatters from glass to glass by 0.6 to 1.2 V, depending on the layer, so only the mean of many is a prediction. A state's shares are as the DFT code divides it among the atoms, and another division would give other shares.", "zero_of_the_shifts": "The blank only adds HfO₂ to HfO₂, which should shift nothing, yet its vacuum step lies 0.26 ± 0.05 V from that of the stack with no layer, for an unknown cause. So the zero of these shifts is unsure by about that much, and those from the blank were mostly more negative than the measured ones.", "threshold_shift_of_all_cells_V": {"mean": -0.597, "standard_error": 0.075, "cells": 128, "mean_from_the_stack_with_no_layer": -0.332}, "r2SCAN": {"vacuum_step_hafnia_less_silica_eV": 0.636, "slab_gap_eV": 2.97, "highest_filled_state_shares": {"O": 0.96, "Si": 0.0, "Hf": 0.04, "Ti": 0.0, "Sr": 0.0}, "lowest_empty_state_shares": {"O": 0.22, "Si": 0.0, "Hf": 0.04, "Ti": 0.73, "Sr": 0.0}, "threshold_shift_V": -2.564, "largest_force_left_eV_per_angstrom": 0.118, "dopants": {"Sr": {"effective_coordination_number": 5.19, "oxygen_bond_angstrom": 2.541, "share_of_its_oxygens_on_Si": 0.57, "share_of_its_oxygens_on_Hf": 0.71}, "Ti": {"effective_coordination_number": 4.28, "oxygen_bond_angstrom": 1.857, "share_of_its_oxygens_on_Si": 0.19, "share_of_its_oxygens_on_Hf": 0.81}}, "Si_O_Si_bridges": 42, "oxygens_on_one_Si": 12, "O_O_bonds": 0}, "structure_from_the_learned_potentials": {"cell_angstrom": [10.5, 10.5, 29.0], "elements": "O O O O Si O O Si Si Si O O Si O O O O Si Si O O O O O Si Si O Si O O O O O Si Si Si O Si Si Si Si O O O O O O Si O O O O O O O O O O Si Si Si O O Si O O Si O O O Si O O O O O Hf O O Hf O O O O Hf O O O O O O O Hf O Hf O Hf O O Hf O O Hf Hf Hf Hf O Hf Hf O O Hf O O Hf O O O O O O Hf Hf O Hf O O O O O Hf Hf Hf O O Hf O Hf O O Hf O O O O O Ti Sr O Ti O O O Sr O Ti O O Sr O Ti Sr O O", "tags": "10110100000110001001000101100101011111111000110110010101111011101001000121111222212212211111221112221112111221121212212121112112121222221221122211111111111111111111", "positions_angstrom": [[1.943, 6.916, 10.737], [8.428, 9.501, 7.388], [1.423, 2.467, 9.394], [2.884, 8.025, 13.07], [6.46, 1.243, 5.911], [8.41, 7.613, 12.018], [7.334, 5.438, 5.628], [0.918, 10.482, 6.426], [5.293, 10.36, 8.156], [8.407, 6.592, 6.087], [3.147, 2.494, 5.994], [0.315, 7.82, 12.721], [7.065, 8.001, 11.25], [2.041, 4.934, 5.965], [6.105, 4.55, 7.878], [6.341, 0.931, 7.504], [5.202, 10.41, 9.773], [0.314, 2.493, 8.238], [7.405, 8.448, 8.083], [1.396, 10.324, 10.051], [0.814, 1.424, 7.148], [8.409, 8.034, 5.256], [5.873, 8.886, 7.695], [4.66, 5.189, 10.106], [0.693, 5.272, 6.832], [5.233, 10.418, 11.411], [5.68, 1.432, 11.925], [3.574, 0.929, 6.04], [9.287, 2.164, 8.631], [5.307, 2.756, 9.68], [3.861, 0.274, 7.515], [2.425, 8.583, 15.606], [2.281, 0.068, 5.527], [0.298, 9.465, 9.153], [3.609, 8.16, 14.556], [1.727, 7.098, 12.408], [9.284, 6.114, 14.141], [0.688, 6.522, 9.649], [9.089, 1.302, 9.982], [9.34, 7.569, 13.347], [5.209, 10.124, 16.232], [7.872, 6.982, 7.579], [10.147, 10.115, 5.477], [5.003, 0.852, 5.241], [6.388, 9.351, 11.872], [10.43, 7.961, 9.554], [0.218, 3.897, 7.497], [6.317, 2.53, 10.944], [2.432, 1.942, 11.504], [9.927, 5.966, 6.061], [1.153, 6.205, 8.06], [6.107, 6.718, 11.544], [7.592, 0.254, 5.251], [3.851, 10.204, 12.149], [3.555, 4.084, 8.005], [7.717, 1.818, 10.589], [4.329, 4.897, 12.63], [6.61, 4.038, 11.552], [1.281, 1.342, 10.592], [6.264, 4.364, 6.246], [5.445, 5.264, 11.58], [9.414, 10.275, 9.582], [0.034, 5.246, 10.356], [4.898, 4.13, 8.919], [10.244, 1.679, 11.097], [6.743, 2.852, 5.797], [3.355, 4.049, 6.379], [1.673, 3.473, 15.317], [0.94, 9.397, 7.629], [4.732, 4.597, 5.691], [8.635, 9.6, 5.778], [7.378, 8.304, 9.699], [4.516, 9.483, 21.943], [0.649, 3.86, 19.28], [3.295, 0.787, 20.084], [3.641, 7.874, 20.151], [9.137, 6.933, 16.09], [7.285, 0.737, 23.703], [1.987, 9.481, 21.737], [0.745, 2.483, 23.325], [7.285, 7.739, 23.715], [8.816, 8.523, 14.516], [7.285, 4.232, 23.709], [4.842, 4.237, 23.752], [0.323, 1.883, 15.204], [4.841, 7.731, 23.754], [4.52, 2.485, 21.938], [1.658, 6.036, 18.573], [0.654, 1.185, 19.328], [8.759, 4.105, 20.045], [3.458, 4.115, 20.118], [2.724, 3.035, 17.768], [5.99, 2.484, 23.332], [9.763, 9.483, 21.946], [1.094, 4.307, 17.195], [9.307, 2.383, 14.077], [9.502, 2.437, 19.047], [4.843, 0.736, 23.754], [7.236, 5.992, 21.754], [5.988, 9.483, 23.335], [6.218, 8.628, 19.04], [0.074, 7.675, 20.17], [2.199, 2.437, 19.631], [0.74, 5.984, 23.328], [3.568, 2.319, 16.002], [4.454, 9.692, 19.425], [1.223, 0.756, 13.593], [3.402, 7.734, 22.223], [5.984, 5.984, 23.335], [2.099, 0.823, 16.075], [9.879, 5.535, 17.422], [8.649, 7.735, 22.236], [5.85, 0.609, 19.594], [7.235, 9.485, 21.75], [3.665, 6.052, 19.381], [4.519, 5.986, 21.935], [10.097, 4.237, 23.756], [5.59, 5.599, 19.011], [2.038, 7.737, 23.701], [7.807, 1.904, 18.113], [9.765, 5.987, 21.942], [10.085, 5.844, 19.552], [7.463, 10.451, 18.592], [7.331, 6.947, 16.819], [3.405, 4.235, 22.22], [8.855, 0.677, 20.126], [3.516, 2.422, 13.922], [1.992, 2.486, 21.737], [0.228, 7.986, 16.505], [2.038, 4.231, 23.694], [3.263, 4.987, 14.505], [3.407, 0.734, 22.22], [8.653, 4.236, 22.235], [10.098, 0.735, 23.754], [9.768, 2.487, 21.942], [0.743, 9.481, 23.327], [8.298, 6.706, 19.41], [8.655, 0.735, 22.232], [2.038, 0.732, 23.691], [9.111, 9.304, 18.417], [0.034, 9.595, 19.677], [1.989, 5.99, 21.741], [10.096, 7.732, 23.759], [7.24, 2.49, 21.748], [6.769, 9.942, 16.653], [10.079, 0.163, 15.98], [1.107, 9.78, 16.492], [9.439, 4.224, 12.579], [4.218, 9.909, 17.479], [2.858, 1.017, 13.084], [5.168, 1.179, 15.774], [10.28, 2.771, 17.05], [3.756, 7.079, 17.625], [2.391, 4.36, 10.966], [4.372, 4.098, 15.807], [6.779, 6.948, 18.548], [4.777, 9.278, 14.857], [4.191, 6.697, 14.779], [7.945, 0.301, 14.721], [1.72, 5.566, 12.986], [2.074, 7.24, 17.114], [6.1, 3.125, 19.653], [1.516, 9.295, 18.213], [1.903, 5.829, 15.956]]}, "structure_after_r2SCAN": {"cell_angstrom": [10.5, 10.5, 29.0], "elements": "O O O O Si O O Si Si Si O O Si O O O O Si Si O O O O O Si Si O Si O O O O O Si Si Si O Si Si Si Si O O O O O O Si O O O O O O O O O O Si Si Si O O Si O O Si O O O Si O O O O O Hf O O Hf O O O O Hf O O O O O O O Hf O Hf O Hf O O Hf O O Hf Hf Hf Hf O Hf Hf O O Hf O O Hf O O O O O O Hf Hf O Hf O O O O O Hf Hf Hf O O Hf O Hf O O Hf O O O O O Ti Sr O Ti O O O Sr O Ti O O Sr O Ti Sr O O", "tags": "10110100000110001001000101100101011111111000110110010101111011101001000121111222212212211111221112221112111221121212212121112112121222221221122211111111111111111111", "positions_angstrom": [[2.008, 6.853, 10.733], [8.428, 9.501, 7.388], [1.397, 2.44, 9.415], [3.021, 7.89, 13.046], [6.46, 1.243, 5.911], [8.509, 7.664, 11.983], [7.334, 5.438, 5.628], [0.918, 10.482, 6.426], [5.293, 10.36, 8.156], [8.407, 6.592, 6.087], [3.147, 2.494, 5.994], [0.417, 7.749, 12.734], [7.122, 7.965, 11.254], [2.041, 4.934, 5.965], [6.105, 4.55, 7.878], [6.341, 0.931, 7.504], [5.216, 10.394, 9.757], [0.314, 2.493, 8.238], [7.405, 8.448, 8.083], [1.392, 10.305, 10.067], [0.814, 1.424, 7.148], [8.409, 8.034, 5.256], [5.873, 8.886, 7.695], [4.705, 5.196, 10.097], [0.693, 5.272, 6.832], [5.23, 10.356, 11.395], [5.663, 1.372, 11.898], [3.574, 0.929, 6.04], [9.287, 2.164, 8.631], [5.257, 2.732, 9.66], [3.861, 0.274, 7.515], [2.624, 8.38, 15.584], [2.281, 0.068, 5.527], [0.319, 9.441, 9.167], [3.784, 7.983, 14.523], [1.82, 7.008, 12.412], [9.346, 6.028, 14.061], [0.74, 6.492, 9.67], [9.076, 1.259, 9.953], [9.419, 7.513, 13.324], [5.355, 9.918, 16.19], [7.872, 6.982, 7.579], [10.147, 10.115, 5.477], [5.003, 0.852, 5.241], [6.383, 9.29, 11.852], [10.485, 7.935, 9.578], [0.218, 3.897, 7.497], [6.294, 2.455, 10.901], [2.432, 1.888, 11.525], [9.927, 5.966, 6.061], [1.153, 6.205, 8.06], [6.233, 6.632, 11.555], [7.592, 0.254, 5.251], [3.825, 10.098, 12.06], [3.555, 4.084, 8.005], [7.653, 1.694, 10.493], [4.404, 4.782, 12.593], [6.654, 3.954, 11.484], [1.26, 1.316, 10.633], [6.264, 4.364, 6.246], [5.517, 5.203, 11.565], [9.423, 10.242, 9.544], [0.087, 5.208, 10.356], [4.898, 4.13, 8.919], [10.201, 1.651, 11.089], [6.743, 2.852, 5.797], [3.355, 4.049, 6.379], [1.766, 3.31, 15.235], [0.94, 9.397, 7.629], [4.732, 4.597, 5.691], [8.635, 9.6, 5.778], [7.392, 8.28, 9.692], [4.598, 9.19, 21.83], [0.789, 3.606, 19.206], [3.413, 0.501, 19.969], [3.764, 7.591, 20.052], [9.27, 6.79, 16.048], [7.367, 0.444, 23.59], [2.069, 9.188, 21.624], [0.827, 2.19, 23.212], [7.367, 7.446, 23.602], [8.876, 8.424, 14.511], [7.366, 3.939, 23.596], [4.924, 3.944, 23.639], [0.395, 1.742, 15.145], [4.923, 7.438, 23.641], [4.602, 2.192, 21.825], [1.873, 5.751, 18.514], [0.792, 0.91, 19.16], [8.866, 3.824, 19.924], [3.598, 3.829, 19.994], [2.826, 2.735, 17.649], [6.072, 2.191, 23.219], [9.845, 9.19, 21.833], [1.243, 4.12, 17.138], [9.358, 2.29, 14.082], [9.632, 2.178, 18.948], [4.925, 0.443, 23.641], [7.318, 5.699, 21.641], [6.07, 9.19, 23.222], [6.367, 8.362, 18.983], [0.354, 7.414, 20.04], [2.328, 2.153, 19.529], [0.822, 5.691, 23.215], [3.694, 2.093, 15.894], [4.601, 9.416, 19.362], [1.103, 0.656, 13.4], [3.484, 7.441, 22.11], [6.066, 5.692, 23.222], [2.247, 0.582, 15.755], [10.059, 5.411, 17.372], [8.731, 7.442, 22.124], [5.996, 0.339, 19.501], [7.316, 9.192, 21.637], [3.869, 5.769, 19.308], [4.601, 5.693, 21.822], [10.179, 3.944, 23.643], [5.785, 5.329, 18.946], [2.12, 7.444, 23.588], [7.966, 1.597, 17.997], [9.847, 5.694, 21.829], [10.278, 5.598, 19.533], [7.622, 10.156, 18.543], [7.503, 6.717, 16.847], [3.487, 3.942, 22.107], [9.006, 0.384, 20.014], [3.59, 2.211, 13.84], [2.074, 2.193, 21.624], [0.399, 7.831, 16.279], [2.12, 3.938, 23.581], [3.353, 4.843, 14.501], [3.489, 0.441, 22.107], [8.735, 3.943, 22.122], [10.18, 0.442, 23.642], [9.849, 2.194, 21.829], [0.825, 9.188, 23.214], [8.499, 6.526, 19.51], [8.737, 0.442, 22.119], [2.12, 0.439, 23.578], [9.279, 8.977, 18.313], [0.186, 9.325, 19.584], [2.071, 5.697, 21.628], [10.178, 7.439, 23.646], [7.322, 2.197, 21.635], [6.903, 9.695, 16.61], [10.208, 0.014, 15.933], [1.223, 9.561, 16.369], [9.483, 4.113, 12.577], [4.349, 9.688, 17.416], [2.81, 0.826, 13.081], [5.337, 0.988, 15.752], [10.387, 2.611, 16.978], [3.924, 6.861, 17.561], [2.453, 4.278, 10.98], [4.48, 3.888, 15.726], [6.993, 6.69, 18.579], [4.949, 9.11, 14.785], [4.366, 6.518, 14.715], [8.015, 0.225, 14.748], [1.803, 5.472, 12.969], [2.239, 7.077, 17.145], [6.229, 2.833, 19.539], [1.671, 9.012, 18.082], [2.051, 5.66, 15.934]]}, "run_times": ["melt and quench of 2 cells with the learned potential PET-MAD, 64 runs (164 atoms): 2,207 to 5,026 s each on 4 vCPUs (AMD EPYC, Intel Xeon).", "r²SCAN relaxation, 128 runs (164 atoms): 118 to 1,129 s each on 16 vCPUs (AMD EPYC, Intel Xeon).", "HSE06 single point, 4 runs (164 atoms): 443 to 894 s each on 16 vCPUs (AMD EPYC, Intel Xeon)."]}